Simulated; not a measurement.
{"formula": "HgIrCl6", "space_group": "C2", "property": "band gap", "method": {"name": "HSE06, without phonons or spin–orbit coupling", "program": "The DFT code (and the DFT code for the ground state's spin–orbit coupling)", "known_error": "In our one test on a magnet of a 4d or 5d metal HSE06's gap was about 2 eV wider than the measured one, and in 44 magnetic insulators of 3d metals it missed by 0.7 eV on average."}, "notes": ["The least direct gap is taken within one spin.", "HSE06 with spin–orbit coupling isn't set up here for magnets.", "Spin–orbit coupling, which is left out, may change this gap.", "An atomic sphere holds only a third to three quarters of a 4d or 5d ion's spin.", "Coordinates of k are in the reciprocal axes of the conventional cell.", "The remaining notes are on the crystal's structure and ground state.", "The ground state's two gaps alone don't show whether spin–orbit coupling has inverted the bands.", "Without a U, r²SCAN+rVV10 can turn an insulating oxide or halide with moments into a metal.", "The magnetic orders were compared without spin–orbit coupling, which is strong on Ir, and can change which is lowest.", "r²SCAN+rVV10 can give a metal moments that are too large, or that the real one lacks, and can choose the wrong order."], "caution": "The crystal's structure or ground state is in some doubt; see the notes after the results.", "structure": {"cell": {"a": 6.443, "b": 11.198, "c": 5.935, "beta": 111.59}, "sites": [["Hg", "2a", 0, 0, 0], ["Ir", "2a", 0, 0.3302, 0], ["Cl", "4c", 0.2193, 0.3274, 0.7677], ["Cl", "4c", 0.2231, 0.4778, 0.2473], ["Cl", "4c", 0.2283, 0.1844, 0.249]], "relaxed_in": "r²SCAN+rVV10", "starting_structure": "a guess, made by putting other elements into another crystal's structure, and relaxing or resizing it with learned potentials"}, "values": {"band_gap_eV": 0.47, "gap_type": "indirect", "valence_top_at": "zone-boundary point k = (0, 1, 0)", "conduction_bottom_at": "Γ", "least_direct_gap_eV": 0.76, "least_direct_gap_at": "Γ", "band_gap_with_spin_orbit_eV": null, "sizes_of_the_largest_moments_within_atomic_spheres_μB": {"Ir": 0.57}}, "ground_state": {"method": "r²SCAN+rVV10", "program": "The DFT code, and the DFT code for spin–orbit coupling, in r²SCAN's locally collinear form", "energy_above_hull_meV_per_atom": 0, "band_gap_eV": 0.0, "band_gap_with_spin_orbit_eV": 0.12, "magnetic_order": "ferromagnetic", "kind_of_order_is_decided_in_this_method": false}, "notes_on_the_results": {"notes": ["Both edges belong to the minority spin.", "The remaining notes are on the crystal's structure and ground state.", "The magnetic order is undecided, since the lowest states are too close to rank with confidence.", "Spin–orbit coupling takes the ground state's largest spin moment from 0.46 to 0.06 μB.", "The run with the coupling has a gap of 0.12 eV, and the ground state has none without it, where one under 0.05 eV counts as none. The spins' common axis was held where it started, and another may be lower in energy.", "With spin–orbit coupling, Ir's spin density can point many ways within each atom, and r²SCAN has no unique form for that. The run with it takes the locally collinear form, which follows the spin's direction at each point. The gap and Ir's spin can depend strongly on that choice, and on the code. The projected form, which is the DFT code's default and takes only the spin along one axis, tends to give narrower gaps, and the multicollinear form wider ones. None is known to be the most accurate."]}, "run_times": {"this_property": ["HSE06 single point with band energies, 3 runs (8 atoms, 80 k-points, spin-polarised): from 48 s to 2.2 min (both of those: bands at 15 k-points) on 16 vCPUs, summing to 5.2 min.", "PBEsol+U single point, 6 runs (8 atoms, 20 k-points, spin-polarised): 9 to 17 s each on 4 vCPUs (Intel Xeon), summing to 78 s.", "PBEsol+U search for the lowest filling of the orbitals (8 atoms, 20 k-points, spin-polarised, light settings): 68 s on 4 vCPUs (Intel Xeon).", "Together these used 93 vCPU-minutes."]}}